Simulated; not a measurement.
{"formula": "CuAuZn4", "space_group": "C2/m", "property": "plasma frequency and Fermi velocity", "method": {"name": "r²SCAN", "program": "The DFT code and BoltzTraP2 26.3.1", "known_error": "In our tests on 28 metals, its plasma frequencies missed the measured ones by 13% in the median and were mostly too high, most of all in the magnets Fe and FeSn, at 1.7 and 2.6 times the measured."}, "notes": ["BoltzTraP2 interpolated the bands from 1642 irreducible k-points. The sums over the Fermi surface are at 300 K, without spin–orbit coupling. The plasma frequency is Drude's, unscreened. All electrons are taken to have one mean free path λ, which isn't calculated. Correlations that make electrons heavier are left out."], "values": {"plasma_frequency_eV": 8.09, "rms_fermi_velocity_1e5_m_per_s": 11.5, "resistivity_times_mean_free_path_1e-16_ohm_m2": 9.05, "lowest_plasma_frequency_eV": 7.65, "highest_plasma_frequency_eV": 8.45, "resistivity_times_mean_free_path_along_best_axis_1e-16_ohm_m2": 8.54, "resistivity_times_mean_free_path_along_worst_axis_1e-16_ohm_m2": 9.92}, "structure": {"cell": {"a": 5.16, "b": 7.083, "c": 5.37, "beta": 112.34}, "sites": [["Cu", "2a", 0, 0, 0], ["Au", "2d", 0, 0.5, 0.5], ["Zn", "8j", 0.2472, 0.3093, 0.2333]], "relaxed_in": "r²SCAN", "starting_structure": "a calculated one from the Alexandria database"}, "ground_state": {"method": "r²SCAN", "program": "dft", "energy_above_hull_meV_per_atom": 80, "magnetic_order": "none"}, "notes_on_the_results": {"notes": ["The plasma frequency is 8.45 eV at 16° from a, 8.15 along b and 7.65 at 16° from the normal to the ab plane, with a root mean square of 8.09. On their own k-mesh, these sums have 0.28 states per eV and atom at the Fermi level.", "The resistivity times λ is 8.54 × 10⁻¹⁶ Ω m² at 8° from a, 8.80 along b and 9.92 at 8° from the normal to the ab plane, with a harmonic mean of 9.05."]}, "run_times": {"this_property": ["r²SCAN single point with band energies (6 atoms, 504 k-points, bands at 222 k-points): 37 s on 4 vCPUs (Intel Xeon).", "r²SCAN single point with band energies, 4 runs (6 atoms, 504 k-points): from 10 s (bands at 320 k-points) to 21 s (bands at 664 k-points) on 16 vCPUs, summing to 53 s.", "BoltzTraP2, band interpolation and Boltzmann transport, 3 runs (6 atoms, 5 bands): from 7 s (222 irreducible k-points) to 15 s (1,642 irreducible k-points) on 4 vCPUs (AMD EPYC), summing to 29 s.", "Together these used 19 vCPU-minutes."]}}